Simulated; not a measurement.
{"formula": "Bi5Cu2O12", "space_group": "C2/m", "property": "relaxed structure and formation energy", "method": {"name": "r²SCAN+U (U = 3 eV on Cu)", "program": "dft", "known_error": "On oxides, oxysalts and halides of mono- and divalent Cu in our tests, each left out of the fit of its elements' energies, it missed measured formation enthalpies by 0.02 eV per atom on average. Its competing phases and elements may have used one too. Put on one zero, their energies agreed within 0.13 meV per atom in nine of ten, but about one magnetic run in fifty ended in another state."}, "notes": ["The values with spin–orbit coupling rest on a further run, with no atom moved and the spins started along c. All the others leave it out. In our tests on four compounds of Pb, formation energies lay 0.12 eV per atom below measured enthalpies on average without the coupling, and 0.03 below with it.", "The hull is built from a list of measured and predicted phases of these elements, in the same method. Most of those were relaxed by a learned potential and then loosely by DFT, which in a few left the potential's cell as it was.", "The energies of the metals with a U, and of O₂, F₂ and Cl₂, each have a shift that is fitted to measured formation enthalpies.", "The states at the Fermi level are averaged over about 0.1 eV.", "A label such as Bi1 counts that element's sites, in the structure's order.", "The formation energy is relative to rhombohedral Bi, Cu's fitted energy and O₂'s fitted energy.", "Our list of phases has no other structure of this formula, so none was compared.", "r²SCAN+U can choose the wrong magnetic order, or give one to a crystal that really has none."], "caution": "Some of these results are doubtful; see the notes after them.", "values": {"formation_energy_eV_per_atom": -1.011, "energy_above_hull_meV_per_atom": 107, "band_gap_eV": 0.0, "states_at_fermi_level_per_eV_per_atom": 0.22, "unenhanced_sommerfeld_coefficient_mJ_per_K2_per_mol_of_atoms": 0.51, "density_g_per_cm3": 8.9, "volume_Å3_per_atom": 13.39, "magnetic_order": "ferromagnetic", "kind_of_order_is_decided_in_this_method": true, "net_moment_μB_per_formula_unit": 5.0, "formation_energy_with_spin_orbit_eV_per_atom": -0.882, "band_gap_with_spin_orbit_eV": 0.0, "states_at_fermi_level_with_spin_orbit_per_eV_per_atom": 0.21, "dimensions_of_bonding": 3, "is_polar": false, "nearest_neighbours_Å": {"Cu–O": 1.98, "Bi–O": 2.13}, "neighbours": {"Bi1": "6 O (4 at 2.13 and 2 at 2.17 Å) [BiO₆ octahedron, angles 85 to 95°]", "Bi2": "7 O at 2.29 to 2.42 Å", "Bi3": "7 O at 2.24 to 2.64 Å", "Cu": "6 O (2 at 1.98, 2 at 1.99 and 2 at 2.04 Å) [CuO₆ octahedron, angles 80 to 97°]", "O1": "2 Cu at 1.99 Å and 1 Bi at 2.17 Å", "O2": "2 Cu at 2.04 Å and 2 Bi at 2.24 and 2.29 Å", "O3": "4 Bi (1 at 2.13 and 3 at 2.42 to 2.64 Å)", "O4": "1 Cu at 1.98 Å and 3 Bi (1 at 2.28, 1 at 2.31 and 1 at 2.41 Å)"}, "shortest_distances_of_other_pairs_Å": {"Cu–Cu": 2.9, "Bi–Cu": 3.23, "Bi–Bi": 3.46}, "lowest_mixture_of_other_formulas": [{"formula": "BiO2", "space_group": "C2/c", "share_of_atoms": 0.789, "formation_energy_eV_per_atom": -1.199, "structure_is_from": "the Materials Project"}, {"formula": "CuO", "space_group": "C2/c", "share_of_atoms": 0.21, "formation_energy_eV_per_atom": -0.813, "structure_is_from": "the Materials Project"}], "energy_above_that_mixture_meV_per_atom": 107}, "structure": {"cell": {"a": 12.525, "b": 6.037, "c": 7.058, "beta": 107.58}, "sites": [["Bi", "2a", 0, 0, 0], ["Bi", "4i", 0.3142, 0, 0.6588], ["Bi", "4i", 0.3159, 0, 0.1505], ["Cu", "4h", 0, 0.2402, 0.5], ["O", "4i", 0.0015, 0, 0.6934], ["O", "4i", 0.5008, 0, 0.6861], ["O", "8j", 0.1313, 0.2384, 0.0701], ["O", "8j", 0.1651, 0.2678, 0.5873]], "relaxed_in": "r²SCAN+U (U = 3 eV on Cu)", "before_relaxation": {"source": "a calculated one from the Alexandria database", "space_group": "C2/m", "cell": {"a": 12.532, "b": 6.06, "c": 7.248, "beta": 106.81}, "sites": [["Bi", "2a", 0, 0, 0], ["Bi", "4i", 0.3113, 0, 0.6601], ["Bi", "4i", 0.3149, 0, 0.1515], ["Cu", "4h", 0, 0.2396, 0.5], ["O", "4i", 0.0085, 0, 0.6963], ["O", "4i", 0.4982, 0, 0.6835], ["O", "8j", 0.1448, 0.2494, 0.0805], ["O", "8j", 0.1611, 0.2563, 0.5719]]}}, "notes_on_the_results": {"notes": ["DFT reaches this structure both by itself and after a learned potential has taken the relaxation's first steps. No distortion of lower symmetry was looked for, except any that an order of spins or orbitals brings, so the crystal may be unstable against one.", "Through its 6 O, Bi1 shares edges with 2 Bi, and corners with 8 Bi (Bi–O–Bi 129 to 130°) and 4 Cu. Through its 7 O, Bi2 shares edges with 6 Bi and 2 Cu, and corners with 3 Bi and 2 Cu. Through its 7 O, Bi3 shares edges with 7 Bi and 2 Cu, and corners with 3 Bi. Through its 6 O, Cu shares edges with 4 Bi and 2 Cu, and corners with 4 Bi.", "Occupations of the d shells' natural orbitals, out of 1 for each spin, with U = 3 eV on Cu: Cu, majority 1.00 × 3, 0.99 × 2 and minority 0.99 × 3, 0.57, 0.55.", "The electrons with a U may settle in several states, and this is the lowest that a search found in this cell.", "It has no gap, as the valence and conduction bands overlap, by at least 0.33 eV.", "With spin–orbit coupling it has no gap, as the valence and conduction bands, of both spins together, overlap by at least 0.33 eV. Without it there is none, as they overlap by at least 0.33 eV. The two overlaps come from different k-points, so a change in them needn't all be the coupling's.", "The crystal comes out as a metal with its U, which suits insulators: a U favours moments, and an order of charges or orbitals that would open a gap can be missed."]}, "run_times": {"relaxation_and_ground_state": ["The learned potential PET-MAD, first guess at the structure, which DFT may not use (19 atoms): 15 s on 4 vCPUs (AMD EPYC).", "r²SCAN+U single point (19 atoms, 48 k-points, spin-polarised): 3 s on one H100 GPU.", "r²SCAN+U single point, 18 runs (19 atoms, spin-polarised): from 6 s (3×3×3 k-mesh, light settings) to 95 s (48 k-points) on 4 vCPUs, summing to 11 min.", "r²SCAN+U single point, 19 runs: from 9 s (19 atoms, 120 k-points, light settings) to 2.6 min (76 atoms, 96 k-points, spin-polarised) on 16 vCPUs, summing to 11 min.", "r²SCAN+U search for the lowest filling of the orbitals, 3 runs (19 atoms, spin-polarised, light settings): from 20 s (12 k-points) to 1.7 min (15 k-points) on 4 vCPUs, summing to 2.3 min.", "r²SCAN+U relaxation, 6 runs (spin-polarised): from 32 s (19 atoms, 60 k-points, 9 steps) to 2.7 min (76 atoms, 36 k-points, 9 steps) on 16 vCPUs (AMD EPYC), summing to 8.2 min.", "r²SCAN+U single point with band energies (19 atoms, 384 k-points, bands at 296 k-points, spin-polarised): 93 s on 16 vCPUs (AMD EPYC).", "r²SCAN+U single point with band energies, 4 runs (19 atoms, 384 k-points, spin-polarised): from 82 s (bands at 17 k-points) to 2.4 min (bands at 51 k-points) on 4 vCPUs, summing to 7.4 min.", "r²SCAN+U single point with density of states (19 atoms, 75 k-points, 600-point k-mesh for the density of states, spin-polarised): 52 s on 4 vCPUs (Intel Xeon 6975P-C).", "r²SCAN+U+SOC single point with density of states (19 atoms, 75 k-points, 600-point k-mesh for the density of states): 7.2 min on 16 vCPUs (AMD EPYC).", "r²SCAN+U+SOC single point with band energies (19 atoms, 75 k-points, bands at 18 k-points): 1.9 min on 16 vCPUs (AMD EPYC).", "Together these used 9.3 vCPU-hours and 3 s of an H100."]}}